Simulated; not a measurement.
{"formula": "Cu3Sn", "space_group": "P6_3/mmc", "property": "core-level shift in X-ray photoemission", "of": {"line": "Sn 3d", "reference": "white tin, in space group 141"}, "method": {"name": "r²SCAN without spin–orbit coupling, with a core electron lifted to the Fermi level on one atom in a supercell of 48 atoms, and the valence electrons relaxed (ΔSCF). Our own script subtracts the reference crystal's result", "program": "VASP 6.6.1", "known_error": "In our tests on 43 lines of metals it missed the measured shifts by 0.3 eV on average, and Pd's and Pt's in intermetallics were about 0.6 too high."}, "notes": ["A positive shift is a higher binding energy than the reference's. The initial-state part is from the level's depth in the ground state, and the screening part is positive where the hole is screened less well than in the reference. Satellites, vibrations and surfaces are left out.", "The level's depth is from the crystal's own cell, and the screening part from two runs of the supercell with the same settings, with the hole and without. There the hole's atom is a species of its own, and the others may have softer PAW files.", "The reference was calculated at its measured structure.", "The remaining notes are on the crystal's structure and ground state.", "r²SCAN puts grey tin, the reference for Sn, about 0.1 eV per atom too far below white tin, the metal (against the real difference in Mehl et al., arXiv:2010.07168). So a metal's formation energy can be about 0.1 eV too high for each Sn atom, as our fit to measured intermetallics also finds, with a wide scatter. That changes its energy above the hull only where elemental Sn is a competing phase."], "values": {"binding_energy_from_the_fermi_level_eV": 485.13, "binding_energy_shift_eV": 0.23, "initial_state_part_eV": 0.09, "screening_part_eV": 0.14, "counted_from": "the Fermi level", "reference_counted_from": "the Fermi level"}, "structure": {"cell": {"a": 5.512, "c": 4.27}, "sites": [["Cu", "6h", 0.8446, 0.6892, 0.25], ["Sn", "2c", "1/3", "2/3", 0.25]], "relaxed_in": "r²SCAN", "starting_structure": "a calculated one from the Materials Project"}, "ground_state": {"method": "r²SCAN", "program": "our DFT code", "energy_above_hull_meV_per_atom": 26, "magnetic_order": "none"}, "run_times": {"this_property": ["VASP, r²SCAN ground state with its core levels, 2 runs: 51 s (2 atoms, 4,320 k-points) and 52 s (8 atoms, 972 k-points) on 16 vCPUs (AMD EPYC).", "VASP, r²SCAN ΔSCF core-level binding energy from a ground state and a core-hole run, 2 runs: 2.8 min (32 atoms, 3×3×3 k-mesh) and 9.3 min (48 atoms, 4×4×4 k-mesh) on 16 vCPUs.", "Together these used 3.7 vCPU-hours.", "Its runs, timed or not, include those on its reference."]}}